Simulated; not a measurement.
{"material": "amorphous C₅₂Si₂₄H₁₉O₅ at 2.405 g/cm³", "family": "covalent amorphous films", "design": {"base": "C", "second": "Si", "second_percent": 24, "third": "O", "third_percent": 5, "fourth": "H", "fourth_percent": 19, "packing": 93}, "nominal_atomic_percent": {"C": 52.0, "H": 19.0, "O": 5.0, "Si": 24.0}, "method": "One cell of this glass, which learned potentials quenched from the melt and DFT then relaxed. One cell's values scatter about the glass's. Springs hindered gas molecules from forming while it was hot, and O from bonding to C or H. The density is an input. So fast a quench leaves far more dangling bonds than a real film has, and the composition may really crystallise or unmix. VASP then calculated the cells in r²SCAN+rVV10 at one k-point, without spin. A cell counts as relaxed if no force is over 0.15 eV/Å. A learned potential proposes how the ions follow a strain or a field, and directions in which it slides are pinned. That can leave one cell's modulus a fifth too high. The moduli are Voigt's averages, an upper bound. Neighbours are counted within 0.4 Å of the sum of their covalent radii but not across four-membered rings, and their means are over the atoms other than hydrogen. The mean bond length averages each kind of bond's median, and leaves out bonds to hydrogen. The formation energy is from the elements' crystals and molecules, whose runs had their own cutoff and k-meshes, with no correction. The electrons' responses are plain r²SCAN's. The spectrum is of independent electrons on a finer mesh, with the empty bands raised by HSE06's shift. The index is at 633 nm, from ε∞ in a finite field, with that spectrum's dispersion. A defect's absorption can pull a cell's index below √ε∞.", "check_against_measurements": {"summary": "Against measurements on deposited films, at their measured densities, this method's mean error, and its root-mean-square error in a change, were: Young's modulus 15% high and 31% (9 cases, and 4 with no value); index 31% high and 76% (10 cases, and 7 with no value); dielectric constant κ 4% low and 23% (13 cases, and 1 with no value). Over amorphous materials of all sorts, they were 1% high and 2% for 50 bond lengths, and 1% high and 13% for 53 coordination numbers. The index did no better than predicting no change. No formation energy or thermal conductivity was compared.", "properties": {"Young's modulus": {"bar": "missed, with an error in a change of 31%, against a bar of 22% and 143% for predicting no change", "least_change_taken_as_resolved": "37%"}, "dielectric constant κ": {"bar": "missed, with an error in a change of 23%, against a bar of 15% and 40% for predicting no change", "least_change_taken_as_resolved": "27%"}, "mean bond length": {"bar": "missed, with an error in a change of 2.7% among films, against a bar of 2% and 22% for predicting no change", "least_change_taken_as_resolved": "4%"}, "mean coordination number": {"bar": "missed, with an error in a change of 13% (15% among films), against a bar of 10% and 69% for predicting no change", "least_change_taken_as_resolved": "17%"}}, "failed": {"refractive index": "an error in a change of 76%, against a bar of 3.5% and 18% for predicting no change"}}, "atoms_in_the_cell": {"C": 61, "H": 22, "O": 6, "Si": 28}, "density_g_per_cm3": 2.405, "youngs_modulus_gpa": 171.329, "mean_coordination": 3.474, "mean_bond_length_angstrom": 1.729, "formation_energy_ev_per_atom": 0.082, "pressure_gpa": 5.921, "bulk_modulus_gpa": 114.962, "shear_modulus_gpa": 68.443, "failures": [], "structure_from_the_learned_potential": {"cubic_cell_side_angstrom": 10.417, "positions_angstrom": {"C": [[9.039, 8.25, 7.844], [0.581, 7.114, 1.875], [2.521, 9.445, 10.073], [3.468, 8.598, 9.456], [2.677, 6.822, 0.536], [6.452, 2.558, 2.875], [9.973, 3.642, 2.885], [7.627, 2.871, 2.291], [10.174, 5.346, 5.841], [8.047, 6.336, 9.291], [0.668, 2.914, 2.49], [8.829, 6.272, 1.152], [1.612, 5.199, 7.342], [4.721, 1.01, 0.169], [1.639, 3.487, 1.717], [6.228, 9.087, 6.828], [8.012, 5.735, 0.169], [7.345, 5.601, 3.11], [3.542, 7.29, 9.912], [3.282, 2.595, 7.941], [4.222, 9.425, 8.367], [4.338, 4.879, 9.183], [1.718, 4.907, 1.719], [9.044, 7.272, 8.978], [7.807, 9.658, 0.937], [2.413, 0.262, 9.327], [5.738, 6.87, 9.171], [1.821, 9.033, 0.809], [0.323, 7.775, 4.996], [0.701, 5.669, 2.272], [2.404, 2.729, 0.678], [7.332, 0.982, 5.12], [1.724, 6.303, 6.493], [1.796, 7.703, 1.192], [3.973, 8.792, 5.806], [7.813, 3.246, 0.837], [4.352, 10.046, 4.951], [7.631, 6.502, 5.703], [3.508, 1.371, 7.408], [3.298, 0.22, 8.263], [5.611, 0.034, 10.287], [2.684, 5.476, 0.899], [7.07, 4.562, 0.396], [6.773, 6.069, 8.566], [5.593, 9.992, 8.911], [8.765, 10.014, 0.0], [6.631, 9.833, 8.076], [8.758, 2.951, 3.295], [9.95, 7.0, 0.764], [0.177, 4.821, 7.264], [9.969, 5.039, 2.73], [2.442, 0.277, 2.439], [6.388, 9.716, 0.85], [6.788, 8.781, 3.637], [0.625, 6.521, 5.679], [4.755, 8.66, 7.092], [1.215, 10.021, 1.728], [10.081, 7.447, 9.897], [8.659, 5.334, 5.644], [8.781, 6.001, 2.633], [4.51, 6.363, 9.396]], "H": [[8.447, 9.078, 5.57], [2.071, 0.85, 3.284], [9.05, 0.684, 7.994], [0.519, 8.023, 9.587], [7.435, 2.413, 0.239], [2.577, 6.953, 6.483], [5.262, 6.39, 1.541], [10.067, 5.469, 7.983], [1.348, 8.282, 7.576], [3.1, 2.52, 9.011], [4.704, 7.609, 7.375], [0.153, 4.577, 5.158], [4.455, 1.562, 9.691], [2.901, 8.792, 6.023], [9.474, 1.296, 1.745], [7.797, 0.977, 6.11], [1.266, 8.273, 4.696], [0.719, 9.493, 2.541], [5.978, 7.861, 9.522], [0.649, 1.857, 2.657], [8.408, 4.721, 6.52], [8.874, 3.359, 0.612]], "O": [[0.527, 2.555, 8.788], [2.014, 1.02, 5.225], [0.283, 10.203, 6.723], [10.343, 2.33, 6.215], [8.447, 3.055, 7.858], [10.138, 0.603, 4.306]], "Si": [[1.291, 1.665, 9.913], [6.49, 5.497, 6.796], [3.625, 4.117, 0.275], [6.042, 5.168, 1.844], [6.235, 9.918, 5.084], [10.212, 0.501, 0.749], [7.817, 4.248, 4.343], [5.595, 9.193, 2.318], [3.561, 1.502, 1.499], [0.145, 8.585, 6.796], [7.806, 8.102, 6.515], [6.391, 2.586, 4.934], [6.596, 6.981, 4.174], [0.497, 0.948, 5.66], [8.654, 1.085, 3.792], [9.792, 7.671, 3.279], [8.427, 9.948, 8.624], [4.192, 3.296, 4.755], [3.619, 9.444, 3.282], [10.041, 3.119, 7.591], [4.35, 5.303, 5.889], [3.241, 4.42, 7.684], [6.827, 3.141, 7.336], [4.234, 7.258, 4.586], [6.144, 4.349, 9.171], [8.307, 9.409, 2.755], [4.777, 3.211, 2.529], [3.587, 1.216, 5.573]]}}, "structure_relaxed_by_dft": {"cubic_cell_side_angstrom": 10.417, "positions_angstrom": {"C": [[9.007, 8.291, 7.888], [0.588, 7.107, 1.897], [2.523, 9.442, 10.071], [3.461, 8.594, 9.452], [2.643, 6.81, 0.512], [6.496, 2.504, 2.894], [10.006, 3.633, 2.95], [7.671, 2.846, 2.302], [10.194, 5.387, 5.864], [8.05, 6.35, 9.311], [0.705, 2.896, 2.554], [8.831, 6.276, 1.182], [1.643, 5.236, 7.349], [4.72, 1.024, 0.151], [1.625, 3.472, 1.719], [6.202, 9.07, 6.81], [8.012, 5.746, 0.192], [7.363, 5.579, 3.147], [3.521, 7.272, 9.899], [3.288, 2.584, 7.925], [4.2, 9.404, 8.352], [4.353, 4.876, 9.166], [1.701, 4.889, 1.726], [9.041, 7.293, 9.003], [7.788, 9.658, 0.933], [2.412, 0.261, 9.323], [5.733, 6.892, 9.178], [1.8, 9.028, 0.805], [0.313, 7.797, 5.02], [0.719, 5.66, 2.318], [2.361, 2.723, 0.639], [7.339, 0.952, 5.129], [1.746, 6.368, 6.551], [1.78, 7.7, 1.189], [3.954, 8.774, 5.79], [7.856, 3.266, 0.865], [4.352, 10.031, 4.906], [7.637, 6.501, 5.717], [3.518, 1.357, 7.393], [3.295, 0.207, 8.253], [5.584, 0.022, 10.274], [2.638, 5.457, 0.855], [7.076, 4.57, 0.433], [6.773, 6.077, 8.586], [5.57, 9.995, 8.888], [8.714, 10.082, 10.406], [6.592, 9.86, 8.031], [8.791, 2.915, 3.333], [9.954, 7.006, 0.788], [0.206, 4.842, 7.274], [9.985, 5.033, 2.778], [2.438, 0.263, 2.407], [6.353, 9.678, 0.843], [6.792, 8.749, 3.624], [0.642, 6.567, 5.716], [4.723, 8.639, 7.081], [1.192, 10.032, 1.704], [10.08, 7.469, 9.924], [8.689, 5.341, 5.653], [8.794, 5.992, 2.667], [4.512, 6.365, 9.411]], "H": [[8.442, 9.07, 5.593], [2.092, 0.835, 3.267], [8.996, 0.712, 7.922], [0.502, 8.078, 9.622], [7.508, 2.429, 0.245], [2.616, 7.0, 6.543], [5.212, 6.325, 1.602], [10.097, 5.477, 8.013], [1.334, 8.293, 7.573], [3.119, 2.515, 8.998], [4.683, 7.587, 7.361], [0.209, 4.651, 5.161], [4.445, 1.561, 9.666], [2.872, 8.811, 5.985], [9.495, 1.398, 1.671], [7.816, 0.921, 6.117], [1.239, 8.34, 4.75], [0.678, 9.508, 2.516], [5.96, 7.9, 9.501], [0.67, 1.835, 2.698], [8.431, 4.728, 6.532], [8.919, 3.407, 0.638]], "O": [[0.554, 2.532, 8.728], [2.015, 0.947, 5.2], [0.262, 10.26, 6.747], [10.38, 2.373, 6.148], [8.481, 3.055, 7.842], [10.131, 0.556, 4.303]], "Si": [[1.297, 1.675, 9.885], [6.472, 5.509, 6.809], [3.602, 4.105, 0.25], [6.054, 5.121, 1.901], [6.229, 9.901, 5.068], [10.2, 0.532, 0.721], [7.848, 4.226, 4.36], [5.574, 9.062, 2.276], [3.552, 1.523, 1.484], [0.101, 8.654, 6.857], [7.79, 8.096, 6.541], [6.419, 2.561, 4.921], [6.623, 6.964, 4.173], [0.498, 0.957, 5.631], [8.646, 1.067, 3.794], [9.784, 7.693, 3.299], [8.37, 10.003, 8.608], [4.208, 3.251, 4.716], [3.593, 9.393, 3.248], [10.064, 3.126, 7.551], [4.354, 5.262, 5.824], [3.293, 4.411, 7.664], [6.841, 3.118, 7.365], [4.204, 7.244, 4.561], [6.176, 4.363, 9.195], [8.297, 9.416, 2.732], [4.831, 3.168, 2.499], [3.586, 1.197, 5.551]]}}, "run_times": ["melt and quenches on learned NEPs in LAMMPS, and an anneal on PET-MAD-S 1.6, 6 runs (113 to 117 atoms): 3,181 to 3,476 s each on 4 vCPUs (Intel Xeon).", "r²SCAN+rVV10 relaxation in VASP, 6 runs (113 to 117 atoms): 297 to 1,276 s each on 16 vCPUs (AMD EPYC).", "r²SCAN response to a field in VASP, 4 runs (113 to 117 atoms): 1,336 to 4,397 s each on 16 vCPUs (AMD EPYC, Intel Xeon).", "r²SCAN+rVV10 force constants in VASP, 4 runs (113 to 117 atoms): 323 to 657 s each on 16 vCPUs (AMD EPYC, Intel Xeon).", "r²SCAN+rVV10 elastic constants in VASP, 6 runs (113 to 117 atoms): 561 to 1,703 s each on 16 vCPUs (AMD EPYC, Intel Xeon).", "HSE06 levels in VASP, 4 runs (113 to 117 atoms): 97 to 587 s each on 16 vCPUs (AMD EPYC).", "r²SCAN optical spectrum in VASP, 4 runs (113 to 117 atoms): 320 to 460 s each on 16 vCPUs (AMD EPYC)."]}